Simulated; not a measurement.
{"formula": "Zr3PdPt2Ga2Al", "space_group": "Amm2", "property": "Bader charges", "method": {"name": "r²SCAN, with Bader's analysis of the density", "program": "our DFT code", "known_error": "In our tests on over 100 crystals, our DFT code's and VASP's mean charges of an element differed by 0.01 e in the median, and by about 0.3 e at most, in perchlorates, where our DFT code's match a calculation with all the electrons."}, "notes": ["A Bader charge is not an oxidation state: in a salt it's usually smaller, and in an alloy it also counts how the atoms share the space.", "Our own script averages the atoms' charges, and gives any maximum of the density on a bond between two like atoms of a non-metal or metalloid to those atoms.", "Electrons between the atoms, as in an electride, count as an atom's unless the density has a maximum there.", "The values leave out spin–orbit coupling."], "structure": {"cell": {"a": 3.576, "b": 12.452, "c": 7.111}, "sites": [["Zr", "2a", 0, 0, 0], ["Zr", "4d", 0, 0.2018, 0.4001], ["Pd", "2a", 0, 0, 0.6001], ["Pt", "4e", 0.5, 0.1638, 0.1042], ["Ga", "4e", 0.5, 0.1324, 0.7293], ["Al", "2b", 0.5, 0, 0.3441]], "relaxed_in": "r²SCAN", "starting_structure": "a calculated one from the Open Quantum Materials Database"}, "values": {"mean_charges_e": {"Zr": 1.74, "Pd": -1.89, "Pt": -2.35, "Ga": -0.06, "Al": 1.5}, "mean_basin_volumes_Å3": {"Zr": 13.7, "Pd": 23.2, "Pt": 26.4, "Ga": 16.2, "Al": 8.9}}, "ground_state": {"method": "r²SCAN", "program": "our DFT code", "energy_above_hull_meV_per_atom": 8, "magnetic_order": "none"}, "run_times": {"this_property": ["Our DFT code, r²SCAN single point with Bader charges (9 atoms, 576 k-points): 62 s on 4 vCPUs (AMD EPYC)."]}}